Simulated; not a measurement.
{"formula": "C2H6NaO3PSe", "space_group": "P2_1/c", "property": "Bader charges", "method": {"name": "r²SCAN+rVV10, with Bader's analysis of the density", "program": "our DFT code", "known_error": "In our tests on over 100 crystals, our DFT code's and VASP's mean charges of an element differed by 0.01 e in the median, and by about 0.3 e at most, in perchlorates, where our DFT code's match a calculation with all the electrons."}, "notes": ["Sites are numbered by element in the order of the structure's list, and are given only where an element's atoms differ by 0.05 e or more.", "A Bader charge is not an oxidation state: in a salt it's usually smaller, and in an alloy it also counts how the atoms share the space.", "Our own script averages the atoms' charges, and gives any maximum of the density on a bond between two like atoms of a non-metal or metalloid to those atoms.", "The remaining notes are on the crystal's structure and ground state.", "The gap in r²SCAN+rVV10 is typically 20 to 30% too narrow, by our tests."], "structure": {"cell": {"a": 10.811, "b": 8.912, "c": 6.524, "beta": 93.95}, "sites": [["Na", "4e", 0.0266, 0.2203, 0.4136], ["H", "4e", 0.2503, 0.0953, 0.3486], ["H", "4e", 0.1741, 0.5777, 0.782], ["H", "4e", 0.3269, -0.0431, 0.2066], ["H", "4e", 0.3382, 0.1953, 0.6503], ["H", "4e", 0.452, 0.1688, 0.8613], ["H", "4e", 0.4874, 0.1211, 0.607], ["C", "4e", 0.2374, 0.4919, 0.7322], ["C", "4e", 0.4144, 0.126, 0.7139], ["P", "4e", 0.165, 0.5165, 0.3393], ["O", "4e", 0.1008, 0.6616, 0.3768], ["O", "4e", 0.1035, 0.0936, 0.6918], ["O", "4e", 0.1878, 0.0803, 0.0472], ["Se", "4e", 0.3542, 0.5798, 0.2484]], "relaxed_in": "r²SCAN+rVV10", "starting_structure": "a measured one from the Crystallography Open Database"}, "values": {"mean_charges_e": {"Na": 0.9, "H": 0.06, "C": 0.1, "P": 3.2, "O": -1.5, "Se": -0.13}, "charges_of_unlike_sites_e": {"C1": 0.42, "C2": -0.23, "O1": -1.56, "O2": -1.56, "O3": -1.38}, "mean_basin_volumes_Å3": {"Na": 8.8, "H": 6.3, "C": 10.3, "P": 5.1, "O": 17.3, "Se": 32.4}}, "ground_state": {"method": "r²SCAN+rVV10", "program": "our DFT code", "energy_above_hull_meV_per_atom": 128, "magnetic_order": "none"}, "notes_on_the_results": {"notes": ["The remaining notes are on the crystal's structure and ground state.", "Its volume ends 8% smaller than in the measured structure from which it began. The calculation leaves out thermal and zero-point expansion."]}, "run_times": {"this_property": ["Our DFT code, r²SCAN+rVV10 single point with Bader charges (56 atoms, 72 k-points): 35 s on 16 vCPUs (AMD EPYC)."]}}